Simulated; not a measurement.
{"property": "capture of carriers at a defect's level", "host": "monoclinic HfO₂", "formula": "HfO2", "space_group": "P2_1/c", "defect": "Al on a site of Hf next to Si on a site of Hf", "symbol": "Al_Hf–Si_Hf", "level": "(+1/0)", "series": ["Capture at the levels of Al_Hf–Si_Hf in monoclinic HfO₂", "Capture at the (+1/0) level of Al_Hf in monoclinic HfO₂, alone and with a neighbouring defect", "Capture at the (+1/0) level of Si_Hf in monoclinic HfO₂, alone and with a neighbouring defect"], "method": "Every value is calculated by DFT, and not measured, in our plane-wave PAW DFT code. Each is under its method's name: the screened hybrid HSE06; DD-r²SCAN, which is r²SCAN with a share of 1/ε∞ = 0.22 of unscreened exact exchange; the middle-range hybrid HISS; or plain r²SCAN, whose gap is too narrow. The cell has 144 sites, on r²SCAN's lattice, with one mean-value k-point and smooth cutoffs centred on 510 eV (HSE06 and HISS) and 540 eV (DD-r²SCAN and r²SCAN). Each charge's start came from a search of many sites, shapes and spins in r²SCAN and HSE06, on an earlier build. HSE06 relaxed those starts. To find two states that a downhill path joins, one charge's structure is then given the other charge and relaxed. Each method relaxed both states at those spins, and followed each along the line through the minima, with closed shells kept unpolarised. Lower electronic states were searched for at both minima's structures, and not at the other points. The points take a looser SCF tolerance than the default, which moved a test's energy by under 0.2 meV. Where the carrier leaves its orbital on the defect, the difference of the two curves is extended as a straight line. Levels have Kumagai and Oba's correction (Phys. Rev. B 89, 195205), and count from that method's own band edges. The ions beyond the cell are added, as a second vibration that a point charge displaces, to the relaxation energies, Huang–Rhys factors, light, barriers and cross-sections. Cross-sections follow Alkauskas, Yan and Van de Walle (Phys. Rev. B 90, 075202), on each method's anharmonic curves. All take HSE06's electron–phonon coupling with the bands within 26 meV of the edge, uncorrected for the cell's charge, and a point charge's Sommerfeld factor at HSE06's harmonic mean mass. That analysis is by our own code. There is no spin–orbit coupling, dispersion term, vibrational entropy or narrowing of the gap by vibrations.", "lab_check": {"result": "This kind missed most of the marks that were set before it was compared with measurements. Only its levels passed. The figures are HSE06's, mostly for Si, Ge and GaN, and no gate oxide or silicon nitride was checked.", "levels": "Passed in HSE06 and DD-r²SCAN, and missed in the other two. 55 of 57 were found, and missed by 0.13 eV on average (10% of the gap), and by up to 0.67. DD-r²SCAN's missed by 0.13, HISS's by 0.18 and r²SCAN's by 0.28. Differences within a host missed by 0.14 eV, which is 90% of their mean size, though those over 0.2 eV had the right sign in 93% of pairs. The only three in oxides (Ga₂O₃ and ZnO) were all about 0.4 eV too shallow (34 to 71% of their depth). HSE06's gaps of GaN and AlN are 8% too narrow, and the other hybrids' 5 to 16% too wide. Oxides' gaps may be further off.", "relaxation_energies": "Missed. 20 were too large by 0.17 eV on average (53% of the measured mean), as an offset and not a factor, and the other hybrids' were larger still. In GaN about 0.07 eV of that comes from how the measured ones are defined. Changes within a host were good to 28%, and those over 0.1 eV had the right sign in 96% of pairs. Ten phonon energies were 37% too low, largely as they leave out the ions beyond the cell.", "light": "Missed. All 16 energies were too low, by 0.45 eV on average (17%; DD-r²SCAN's missed by 12% and HISS's by 11%) and by up to 1.3 in ZnO, though changes over 0.2 eV within a host all had the right sign. Ten widths in GaN were within 11% on average, but their order was unreliable.", "cross_sections": "Missed badly. 30 of 44 got a value. The 16 that release under three times their relaxation energy were off by a median factor of 10, and by up to 10⁵. The other 14 were off by a median factor of about 6,000, and by up to 10¹⁰ or more, nearly all too low, as were all 7 at attractive centres.", "barriers": "Missed. The cross-sections' own had a value for only 11, which missed by 0.02 eV on average, or as much as their size. Of the 16 classical barriers on the curves, 8 were under 0.1 eV, and the rest were 0.12 to 2.3 eV. So a high barrier or a small cross-section here doesn't show that the real capture is slow."}, "known_error": "A random sample, of 69 levels of 25 defects, was repeated in HSE06 in a cell about twice as large, at one k-point. In gaps over 2 eV the levels moved by 0.3% of the gap on average, the relaxation energies by 1.5% of their mean and the barriers by 5% of theirs. In narrower gaps those were 1.3%, 7% and 27%, the last mostly in a few cases. Cross-sections typically moved under twofold, but at worst by over 10⁵ (in Ge). By the later, fuller set of those repeats, about one in nine distances between the minima, and one in seven Huang–Rhys factors, moved by 10% or more. Searching 26 crossings in all coordinates changed their barriers by about 20% of their mean, and lowered 5 by over 0.1 eV. In a small cell, VASP's HSE06 repeated 172 sums of the two relaxation energies to 0.3% of their mean in the wider gaps, and to 0.5% in the narrower. In one more it ended in another electronic state, and was 55% higher. A barrier that rests on an extended curve is rough. Searching 61 defects again, with three times the random moves, found a lower state at 7 of their 183 stable charges (4%).", "definitions": "Q is the mass-weighted distance along the straight line from the higher charge's minimum (x = 0) to the lower's (x = 1). A charge's relaxation energy is its energy at the other's structure above its own minimum. Its phonon energy is from the cell's curvature along Q about that minimum, and its Huang–Rhys factor counts the phonons in its relaxation. A barrier on the curves is the least classical energy at which the two states meet, with the carrier at its band's edge. Tunnelling or a crossing off the line can make a real activation energy far lower, and a repulsive centre's field adds to it. Marcus's is (released − λ)²/4λ, for the mean relaxation energy λ, where the two are within twofold. A capture is inverted if it releases more than the final charge's relaxation energy. Light's energies are vertical ones, between the level and that band's edge. They're given where they lie in the gap and both charges keep the carrier on the defect, and don't show that it glows. A width is at half height, for a Gaussian. It takes one vibration along the line for all those in the cell, and so is narrower than they would give wherever soft and stiff ones both take part. A cross-section is for direct capture by many phonons alone, into one final structure, and is the coefficient over √(3kT/m), with the density-of-states mass. It leaves out capture through excited or hydrogen-like states, other vibrations, Auger capture and light, so a real one can be far larger. The carrier is taken to be in its band, though many oxides trap holes by themselves. A host's atom between the sites, with an empty site beside it, has sometimes just swung aside by about 1 Å, with its bonds whole. A small v is a vacancy.", "notes_with_values_in_HSE06_unless_they_name_another_method": ["In this host HSE06 traps a hole with no defect, about 0.11 eV from its band's edge. So a defect binds one only by as much as its level is deeper than that.", "Some of these results are doubtful; see the notes after them."], "band_gap_eV": {"HSE06": 5.72, "DD-r²SCAN": 6.58, "HISS": 6.58, "r²SCAN": 4.59}, "level_above_valence_band_eV": {"HSE06": 0.61, "DD-r²SCAN": 1.06, "HISS": 1.08, "r²SCAN": -0.05}, "distance_between_the_minima_u½Å": {"HSE06": 3.3, "DD-r²SCAN": 3.3, "HISS": 3.36, "r²SCAN": 2.99}, "longest_move_of_an_atom_Å": {"HSE06": 0.18, "DD-r²SCAN": 0.19, "HISS": 0.2, "r²SCAN": 0.14}, "part_of_each_relaxation_energy_from_ions_beyond_the_cell_eV": 0.28, "states": [{"charge": 1, "net_spin_μB": 2, "structure_in_HSE06": "One Al lies 0.33 Å from a 7-fold site of Hf, with 6 O at 1.85 to 2.00 Å. One Si lies 0.77 Å from a 7-fold site of Hf, with 4 O at 1.63 to 1.66 Å. Those two atoms are 3.23 Å apart.", "relaxation_is_a_rough_one_from_an_extended_curve_in": "HSE06, DD-r²SCAN and r²SCAN", "relaxation_energy_eV": {"HSE06": 1.13, "DD-r²SCAN": 1.25, "HISS": 1.35, "r²SCAN": 1.0}, "phonon_energy_meV": {"HSE06": 27, "DD-r²SCAN": 28, "HISS": 29, "r²SCAN": 24}, "Huang_Rhys_factor": {"HSE06": 34.0, "DD-r²SCAN": 38.0, "HISS": 41.0, "r²SCAN": 34.0}}, {"charge": 0, "net_spin_μB": 1, "structure_in_HSE06": "One Al lies 0.32 Å from a 7-fold site of Hf, with 6 O at 1.85 to 2.01 Å. One Si lies 0.73 Å from a 7-fold site of Hf, with 4 O at 1.64 to 1.66 Å. Those two atoms are 3.25 Å apart.", "relaxation_energy_eV": {"HSE06": 1.52, "DD-r²SCAN": 1.53, "HISS": 1.58, "r²SCAN": 1.18}, "phonon_energy_meV": {"HSE06": 31, "DD-r²SCAN": 32, "HISS": 32, "r²SCAN": 30}, "Huang_Rhys_factor": {"HSE06": 43.0, "DD-r²SCAN": 43.0, "HISS": 44.0, "r²SCAN": 33.0}}], "electron_capture": {"reaction": "Al_Hf–Si_Hf(+1) + e⁻ → Al_Hf–Si_Hf(0)", "centre": "attractive", "energy_released_eV": {"HSE06": 5.11, "DD-r²SCAN": 5.52, "HISS": 5.5, "r²SCAN": 4.64}, "barrier_rests_on_an_extended_curve_in": "HSE06, DD-r²SCAN, HISS and r²SCAN", "barrier_on_the_curves_eV": {"r²SCAN": "over 2.5"}, "Marcus's_barrier_eV": {"HSE06": "over 2.5", "DD-r²SCAN": "over 2.5", "HISS": "over 2.5", "r²SCAN": "over 2.5"}, "emitted_light_eV": {"HSE06": 3.59, "DD-r²SCAN": 3.99, "HISS": 3.92, "r²SCAN": 3.46}, "its_width_at_0_K_eV": {"HSE06": 0.61, "DD-r²SCAN": 0.6, "HISS": 0.6, "r²SCAN": 0.49}, "doubts_on_the_cross_section": "In HSE06 the capture releases over three times its relaxation energy, where one vibration gives far too little, and other routes usually take over. An attractive centre often captures much faster through its hydrogen-like states.", "direct_multiphonon_cross_section_at_300_K_cm²": {"HSE06": "under 1e-24", "DD-r²SCAN": "under 1e-24", "HISS": "under 1e-24", "r²SCAN": "under 1e-24"}, "in_HSE06": {"coupling_eV_per_u½Å": 0.0068, "coupling_taken_at": "Al_Hf–Si_Hf(+1)", "Sommerfeld_factor_at_300_K": 10.0}}, "hole_capture": {"reaction": "Al_Hf–Si_Hf(0) + h⁺ → Al_Hf–Si_Hf(+1)", "centre": "neutral", "energy_released_eV": {"HSE06": 0.61, "DD-r²SCAN": 1.06, "HISS": 1.08, "r²SCAN": -0.05}, "barrier_rests_on_an_extended_curve_in": "HSE06, DD-r²SCAN and r²SCAN", "barrier_on_the_curves_eV": {"HSE06": 0.08, "DD-r²SCAN": 0.01, "HISS": 0.02}, "Marcus's_barrier_eV": {"HSE06": 0.1, "DD-r²SCAN": 0.02, "HISS": 0.03, "r²SCAN": 0.3}, "absorbed_light_that_frees_the_carrier_eV": {"HSE06": 2.13, "DD-r²SCAN": 2.59, "HISS": 2.65, "r²SCAN": 1.13}, "doubts_on_the_cross_section": "A value over 1.4e-14 cm² passes what s-wave scattering allows at 300 K, so it only shows that the capture is very fast.", "direct_multiphonon_cross_section_at_300_K_cm²": {"HSE06": 1.6e-15, "DD-r²SCAN": 1.8e-14, "HISS": 1.3e-14, "r²SCAN": 2.4e-19}, "its_range_among_the_hybrids_in_decades": 1.1, "in_HSE06": {"coupling_eV_per_u½Å": 0.025, "coupling_taken_at": "Al_Hf–Si_Hf(+1)", "Sommerfeld_factor_at_300_K": 1.0, "coefficient_at_300_K_cm³_per_s": 1.1e-08, "cross_section_cm²": {"150 K": 1e-15, "450 K": 2.2e-15}, "its_activation_energy_near_300_K_eV": 0.02}}, "agreement_between_methods": {"the_level_lies": {"in the gap's lower half": "HSE06, DD-r²SCAN and HISS", "outside the gap": "r²SCAN"}, "the_lower_barrier_on_the_curves_is": {"the hole's": "HSE06, DD-r²SCAN, HISS and r²SCAN"}, "the_electron's_capture_is": {"inverted": "HSE06, DD-r²SCAN, HISS and r²SCAN"}, "the_hole's_capture_is": {"not inverted": "HSE06, DD-r²SCAN, HISS and r²SCAN"}, "range_of_λ_among_the_hybrids_as_percent_of_its_mean": 10}, "atoms_in_HSE06": {"orbital_that_takes_the_carrier": "By Löwdin's projections at x = 0.5 and one k-point, which can make like atoms differ, it has 52% on O10 (mostly p) and 27% on O12 (mostly p), and 5% on the half of the atoms that is furthest from the defect.", "bonds_and_near_distances_that_change_most_Å_from_+1_to_0": ["O10–O12 2.18 → 2.46", "O10–Hf3 2.241 → 2.103", "Hf4–O12 2.143 → 2.015", "Hf2–O11 2.205 → 2.314", "O13–Hf1 2.121 → 2.194", "O10–Hf2 2.177 → 2.115", "Hf3–O14 2.024 → 2.087"], "columns": "atom | place at x = 0, in Å from the defect's middle | move to x = 1, in Å | moments at x = 0 and 1, in μB | Bader charges likewise", "nearest_atoms": ["Al1 | -0.41 -0.92 1.26 | 0.00 0.01 -0.01 | 0.00 0.00 | 2.59 2.59", "Si1 | 0.41 0.92 -1.26 | -0.02 0.04 -0.01 | 0.01 0.01 | 3.29 3.29", "O1 | 1.09 -0.11 -2.32 | -0.01 0.03 -0.01 | 0.00 0.00 | -1.54 -1.54", "O2 | 0.63 0.49 0.30 | 0.00 0.02 -0.01 | 0.02 0.02 | -1.61 -1.61", "O3 | 1.39 2.25 -1.29 | 0.03 0.01 0.01 | 0.01 0.00 | -1.55 -1.54", "O4 | -1.22 0.69 -1.40 | -0.01 -0.01 0.01 | 0.37 0.34 | -1.29 -1.32", "O5 | 1.16 -1.90 1.35 | 0.01 0.01 -0.01 | 0.00 0.00 | -1.45 -1.45", "O6 | 0.25 -0.12 2.87 | 0.00 0.01 -0.01 | 0.00 0.00 | -1.44 -1.44", "O7 | -1.52 -2.27 2.22 | 0.00 0.00 0.00 | 0.00 0.00 | -1.47 -1.47", "O8 | -1.19 -1.89 -0.30 | 0.00 -0.01 0.00 | 0.00 0.00 | -1.49 -1.49", "O9 | -1.92 0.30 1.74 | 0.00 0.00 -0.01 | 0.00 0.00 | -1.49 -1.50", "O10 | -0.94 2.98 -3.17 | 0.13 -0.01 0.00 | 0.60 0.00 | -0.96 -1.35", "Hf1 | -2.30 4.04 -1.94 | 0.06 -0.07 -0.11 | 0.00 0.00 | 2.78 2.78", "Hf2 | -1.86 1.83 -4.77 | 0.00 0.11 0.09 | 0.01 0.01 | 2.77 2.76", "Hf3 | 0.34 4.47 -4.26 | -0.02 -0.06 0.04 | 0.01 0.00 | 2.77 2.77", "O11 | -0.74 0.30 -5.91 | 0.00 0.01 0.01 | 0.04 0.04 | -1.39 -1.39", "O12 | -2.95 3.36 -3.93 | -0.17 -0.04 0.01 | 0.31 0.00 | -1.18 -1.35", "Hf4 | -4.75 4.48 -4.21 | 0.00 -0.02 0.01 | 0.02 0.00 | 2.77 2.77", "O13 | -1.63 5.57 -0.64 | 0.01 -0.02 -0.02 | 0.00 0.00 | -1.40 -1.40", "O14 | 1.57 5.92 -4.96 | -0.01 0.00 0.01 | 0.00 0.00 | -1.36 -1.37"]}, "curves_in_HSE06": {"columns": "x | Q in u½Å | the cell's energy in eV above its own minimum, of Al_Hf–Si_Hf(+1) | of Al_Hf–Si_Hf(0). Brackets mark a point that the curve leaves out, as one charge's electrons are changing their state there or before it, and a dash one that wasn't obtained.", "points": ["-1.54 | -5.09 | 2.609 | –", "-1.15 | -3.79 | 1.411 | –", "-0.77 | -2.53 | 0.611 | –", "-0.39 | -1.28 | 0.152 | (1.863)", "0.00 | 0.00 | 0.000 | 1.240", "0.25 | 0.82 | 0.059 | 0.700", "0.50 | 1.65 | 0.228 | 0.313", "0.75 | 2.47 | 0.484 | 0.079", "1.00 | 3.30 | (0.619) | 0.000", "1.33 | 4.40 | (0.760) | 0.143", "1.68 | 5.55 | (1.204) | 0.605", "2.03 | 6.71 | (1.981) | 1.406", "2.40 | 7.91 | (3.153) | 2.607"]}, "host_crystal": {"primitive_cell_Å": ["5.1136 0.0000 -0.0068", "0.0000 5.1816 0.0000", "-0.8647 0.0000 5.2237"], "supercell_matrix": [[-1, 2, -1], [1, 2, 1], [2, -1, -1]], "nearest_image_Å": 12.4, "means_over_directions_in_r²SCAN": {"optical_permittivity": 4.55, "static_permittivity": 17.6, "mean_longitudinal_optical_phonon_meV": 83}, "masses_of_one_band_and_valley_in_HSE06": {"electron": {"density_of_states": 1.6, "harmonic_mean": 1.3}, "hole": {"density_of_states": 3.1, "harmonic_mean": 2.7}}}, "notes_on_the_results": {"notes_with_values_in_HSE06_unless_they_name_another_method": ["The search for starts, in HSE06 or r²SCAN, met a state well under its own lowest Al_Hf–Si_Hf(+1), at this charge or another, in which the host had rearranged further or another defect had formed. That state wasn't taken as a start.", "The search for starts, in HSE06 or r²SCAN, met a state well under its own lowest Al_Hf–Si_Hf(0), at this charge or another, in which the host had rearranged further or another defect had formed. That state wasn't taken as a start.", "In r²SCAN the level lies outside the gap, so one of the two charges would give up its carrier to a band."]}, "run_times": ["HSE06 relaxation and search for lower electronic states in our DFT code, 3 runs (144 atoms): 32 to 44 s each on one H100.", "HSE06 in our DFT code: both charges' relaxations, the points of both curves, and the searches for lower electronic states (144 atoms): 276 s on one H100.", "HSE06 relaxation of the perfect supercell, and band edges in the primitive cell, in our DFT code (144 atoms): 19 s on one H200.", "HSE06 electron–phonon couplings with the band edges in our DFT code (144 atoms): 113 s on one H100.", "DD-r²SCAN in our DFT code: both charges' relaxations, the points of both curves, and the searches for lower electronic states (144 atoms): 455 s on one H100.", "DD-r²SCAN relaxation of the perfect supercell, and band edges in the primitive cell, in our DFT code (144 atoms): 17 s on one H200.", "HISS in our DFT code: both charges' relaxations, the points of both curves, and the searches for lower electronic states (144 atoms): 346 s on one H100.", "HISS relaxation of the perfect supercell, and band edges in the primitive cell, in our DFT code (144 atoms): 49 s on one H200.", "r²SCAN in our DFT code: both charges' relaxations, the points of both curves, and the searches for lower electronic states (144 atoms): 1,981 s on 32 vCPUs (AMD EPYC 9755).", "r²SCAN relaxation of the perfect supercell, and band edges in the primitive cell, in our DFT code (144 atoms): 20 s on 32 vCPUs (AMD EPYC)."]}